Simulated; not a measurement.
{"series": "Permittivity and gap: Ruddlesden–Popper Srₙ₊₁TiₙO₃ₙ₊₁, as a (001) film clamped to the lattice of SrVO₃", "what_changes": "n", "about": "These values are gathered from the members' own records, and the series may have further members that aren't given here. A pair of members is compared in the methods that have both. The methods disagree on it if two put it in opposite orders, each by more than any stated margin, and it's otherwise too close to tell if one is within that margin. Signs are counted likewise. A percentage is null where the mean size is within the margin. Agreement between methods doesn't show that they're right.", "quantities": [{"quantity": "1000 over the static permittivity normal to the film", "methods_and_checks": [{"for": ["1", "2", "3", "4"], "about": "DFT in VASP at 0 K, in small ordered cells, from structures that the learned potential PET-MAD proposed. Each functional has its own relaxations. A ferroelectric cell's permittivity is that of one frozen domain. So a dopant or strain that makes it more polar can lower it here, and yet raise it at room temperature, by bringing the Curie point nearer. No such permittivity has a check against measurements. Of the checks against measurements that bear on such cells, r²SCAN+rVV10 passed 2 and missed 3, as the members' records say."}, {"for": ["∞, the perovskite"], "about": "DFT in VASP at 0 K, in small ordered cells, from structures that the learned potential PET-MAD proposed. Each functional has its own relaxations. A ferroelectric cell's permittivity is that of one frozen domain. So a dopant or strain that makes it more polar can lower it here, and yet raise it at room temperature, by bringing the Curie point nearer. No such permittivity has a check against measurements. Of the checks against measurements that bear on such cells, r²SCAN+rVV10 passed 2 and missed 3, as the members' records say. Undoped SrTiO₃ is slightly ferroelectric here in r²SCAN+rVV10 and PBEsol, but not in the LDA, so a change that undoes this can raise its permittivity. The real crystal isn't polar even when cold, because of its ions' quantum motion, which is left out here."}], "members": [{"member": "1", "r²SCAN+rVV10": 47.9, "PBEsol": 44.9, "LDA": 48.4}, {"member": "2", "r²SCAN+rVV10": 29.3, "PBEsol": 27.9, "LDA": 31.6}, {"member": "3", "r²SCAN+rVV10": 19.9, "PBEsol": 18.5, "LDA": 22.2}, {"member": "4", "r²SCAN+rVV10": 14.1, "PBEsol": 12.8, "LDA": 16.6}, {"member": "∞, the perovskite", "note": "By formal charges, its ions' shifts give a polarisation in µC/cm² of 15.8 in r²SCAN+rVV10, 16.8 in PBEsol and 11.5 in the LDA. Its own record lists a doubt.", "r²SCAN+rVV10": 17.9, "PBEsol": 19.4, "LDA": 10.9}], "agreement": {"margin": 0.5, "all methods": {"on_each_member's_sign": {"agree": 5, "disagree": 0}, "on_each_pair's_order": {"agree": 8, "disagree": 2}}, "PBEsol against r²SCAN+rVV10": {"on_each_member's_sign": {"agree": 5, "disagree": 0}, "on_each_pair's_order": {"agree": 9, "disagree": 1}, "mean_difference": -1.12, "mean_absolute_difference_as_percent_of_the_mean_size": 6.7, "mean_absolute_difference_in_changes_between_members_as_percent_of_their_mean_size": 11.5}, "LDA against r²SCAN+rVV10": {"on_each_member's_sign": {"agree": 5, "disagree": 0}, "on_each_pair's_order": {"agree": 9, "disagree": 1}, "mean_difference": 0.12, "mean_absolute_difference_as_percent_of_the_mean_size": 11.3, "mean_absolute_difference_in_changes_between_members_as_percent_of_their_mean_size": 26.3}}}, {"quantity": "1000 over the mean static permittivity", "methods_and_checks": [{"for": ["1", "2", "3", "4"], "about": "DFT in VASP at 0 K, in small ordered cells, from structures that the learned potential PET-MAD proposed. Each functional has its own relaxations. A ferroelectric cell's permittivity is that of one frozen domain. So a dopant or strain that makes it more polar can lower it here, and yet raise it at room temperature, by bringing the Curie point nearer. No such permittivity has a check against measurements. Of the checks against measurements that bear on such cells, r²SCAN+rVV10 passed 2 and missed 3, as the members' records say."}, {"for": ["∞, the perovskite"], "about": "DFT in VASP at 0 K, in small ordered cells, from structures that the learned potential PET-MAD proposed. Each functional has its own relaxations. A ferroelectric cell's permittivity is that of one frozen domain. So a dopant or strain that makes it more polar can lower it here, and yet raise it at room temperature, by bringing the Curie point nearer. No such permittivity has a check against measurements. Of the checks against measurements that bear on such cells, r²SCAN+rVV10 passed 2 and missed 3, as the members' records say. Undoped SrTiO₃ is slightly ferroelectric here in r²SCAN+rVV10 and PBEsol, but not in the LDA, so a change that undoes this can raise its permittivity. The real crystal isn't polar even when cold, because of its ions' quantum motion, which is left out here."}], "members": [{"member": "1", "r²SCAN+rVV10": 26.6, "PBEsol": 23.8, "LDA": 26.9}, {"member": "2", "r²SCAN+rVV10": 18.6, "PBEsol": 15.8, "LDA": 18.7}, {"member": "3", "r²SCAN+rVV10": 14.1, "PBEsol": 12.1, "LDA": 15.2}, {"member": "4", "r²SCAN+rVV10": 11.7, "PBEsol": 10.0, "LDA": 13.2}, {"member": "∞, the perovskite", "note": "By formal charges, its ions' shifts give a polarisation in µC/cm² of 15.8 in r²SCAN+rVV10, 16.8 in PBEsol and 11.5 in the LDA. Its own record lists a doubt.", "r²SCAN+rVV10": 11.5, "PBEsol": 10.3, "LDA": 10.5}], "agreement": {"margin": 0.4, "all methods": {"on_each_member's_sign": {"agree": 5, "disagree": 0}, "on_each_pair's_order": {"agree": 9, "disagree": 0, "too_close_to_tell": 1}}, "PBEsol against r²SCAN+rVV10": {"on_each_member's_sign": {"agree": 5, "disagree": 0}, "on_each_pair's_order": {"agree": 9, "disagree": 0, "too_close_to_tell": 1}, "mean_difference": -2.1, "mean_absolute_difference_as_percent_of_the_mean_size": 12.7, "mean_absolute_difference_in_changes_between_members_as_percent_of_their_mean_size": 11.6}, "LDA against r²SCAN+rVV10": {"on_each_member's_sign": {"agree": 5, "disagree": 0}, "on_each_pair's_order": {"agree": 9, "disagree": 0, "too_close_to_tell": 1}, "mean_difference": 0.4, "mean_absolute_difference_as_percent_of_the_mean_size": 4.8, "mean_absolute_difference_in_changes_between_members_as_percent_of_their_mean_size": 16.2}}}, {"quantity": "the permittivity between fields of ±1 MV/cm normal to the film", "methods_and_checks": ["DFT in VASP at 0 K, in small ordered cells, from structures that the learned potential PET-MAD proposed. Each functional has its own relaxations. Of the checks against measurements that bear on such cells, r²SCAN+rVV10 passed none and missed 1, as the members' records say."], "members": [{"member": "1", "r²SCAN+rVV10": 20.8, "PBEsol": 22.2, "LDA": 20.7}, {"member": "2", "r²SCAN+rVV10": 34.2, "PBEsol": 35.8, "LDA": 31.6}, {"member": "3", "r²SCAN+rVV10": 50.0, "PBEsol": 53.5, "LDA": 44.8}, {"member": "4", "r²SCAN+rVV10": 69.6, "PBEsol": 75.0, "LDA": 59.7}, {"member": "∞, the perovskite", "note": "The field switches it in the LDA. Its own record lists a doubt.", "r²SCAN+rVV10": 61.6, "PBEsol": 54.8, "LDA": 271.0}], "agreement": {"margin": 1.8, "all methods": {"on_each_member's_sign": {"agree": 5, "disagree": 0}, "on_each_pair's_order": {"agree": 8, "disagree": 1, "too_close_to_tell": 1}}, "PBEsol against r²SCAN+rVV10": {"on_each_member's_sign": {"agree": 5, "disagree": 0}, "on_each_pair's_order": {"agree": 9, "disagree": 0, "too_close_to_tell": 1}, "mean_difference": 1.02, "mean_absolute_difference_as_percent_of_the_mean_size": 7.9, "mean_absolute_difference_in_changes_between_members_as_percent_of_their_mean_size": 21.2}, "LDA against r²SCAN+rVV10": {"on_each_member's_sign": {"agree": 5, "disagree": 0}, "on_each_pair's_order": {"agree": 9, "disagree": 1}, "mean_difference": 38.3, "mean_absolute_difference_as_percent_of_the_mean_size": 96.2, "mean_absolute_difference_in_changes_between_members_as_percent_of_their_mean_size": 355.0}}}, {"quantity": "the gap, in eV", "methods_and_checks": ["DFT in VASP at 0 K, in small ordered cells, from structures that the learned potential PET-MAD proposed. Each functional has its own relaxations, but for the hybrids and any G₀W₀, which are on the r²SCAN+rVV10 structures. Of the checks against measurements that bear on such cells, HSE06 passed 1 and missed none, as the members' records say."], "members": [{"member": "1", "r²SCAN+rVV10": 2.53, "PBEsol": 2.1, "LDA": 2.09, "HSE06": 3.65, "dielectric-dependent hybrid": 3.91}, {"member": "2", "r²SCAN+rVV10": 2.5, "PBEsol": 2.13, "LDA": 2.15, "HSE06": 3.62, "dielectric-dependent hybrid": 3.75}, {"member": "3", "r²SCAN+rVV10": 2.46, "PBEsol": 2.08, "LDA": 2.1, "HSE06": 3.58, "dielectric-dependent hybrid": 3.64}, {"member": "4", "r²SCAN+rVV10": 2.41, "PBEsol": 2.04, "LDA": 2.06, "HSE06": 3.55, "dielectric-dependent hybrid": 3.57}, {"member": "∞, the perovskite", "note": "Its own record lists a doubt.", "r²SCAN+rVV10": 2.56, "PBEsol": 2.19, "LDA": 2.22, "HSE06": 3.71, "dielectric-dependent hybrid": 3.67}], "agreement": {"margin": 0.02, "all methods": {"on_each_member's_sign": {"agree": 5, "disagree": 0}, "on_each_pair's_order": {"agree": 6, "disagree": 3, "too_close_to_tell": 1}}, "PBEsol against r²SCAN+rVV10": {"on_each_member's_sign": {"agree": 5, "disagree": 0}, "on_each_pair's_order": {"agree": 8, "disagree": 1, "too_close_to_tell": 1}, "mean_difference": -0.384, "mean_absolute_difference_as_percent_of_the_mean_size": 15.4, "mean_absolute_difference_in_changes_between_members_as_percent_of_their_mean_size": 35.1}, "LDA against r²SCAN+rVV10": {"on_each_member's_sign": {"agree": 5, "disagree": 0}, "on_each_pair's_order": {"agree": 8, "disagree": 1, "too_close_to_tell": 1}, "mean_difference": -0.368, "mean_absolute_difference_as_percent_of_the_mean_size": 14.8, "mean_absolute_difference_in_changes_between_members_as_percent_of_their_mean_size": 56.8}, "HSE06 against r²SCAN+rVV10": {"on_each_member's_sign": {"agree": 5, "disagree": 0}, "on_each_pair's_order": {"agree": 10, "disagree": 0}, "mean_difference": 1.13, "mean_absolute_difference_as_percent_of_the_mean_size": 45.3, "mean_absolute_difference_in_changes_between_members_as_percent_of_their_mean_size": 21.6}, "dielectric-dependent hybrid against r²SCAN+rVV10": {"on_each_member's_sign": {"agree": 5, "disagree": 0}, "on_each_pair's_order": {"agree": 8, "disagree": 2}, "mean_difference": 1.22, "mean_absolute_difference_as_percent_of_the_mean_size": 48.8, "mean_absolute_difference_in_changes_between_members_as_percent_of_their_mean_size": 170.3}}}]}